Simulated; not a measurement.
{"material": "CuPd(110) on PbWO₄(101) (scheelite structure)", "family": "metal films on oxides and halides", "design": {"metal": "CuPd(110)", "substrate": "PbWO4(101)"}, "interface": "CuPd(110) on PbWO₄(101) (scheelite structure)", "metal_structure": "caesium chloride", "model": "A clean film on a clean face, at 0 K. It is strained to a common cell with at least six of its atoms to a layer, and never to a smaller one or a multiple of that, even where the two lattices match, so it usually meets the face at many different sites. The work of adhesion is the work to part them, or twice the metal's surface energy if that is less. The contact angle follows from it by the Young–Dupré equation.", "method": "r²SCAN+rVV10 with PAW at 450 eV, in the DFT code. The learned potential PET-MAD searched for the face's reconstruction and the film's placing, and DFT relaxed the lowest that it found, with the ceramic's lower half held and the film's outer layers rigid. There is no dipole correction. Each material's crystal and surface energy, and an insulator's band edges, were calculated once beforehand, and aren't among this design's timed runs.", "check_against_measurements": {"summary": "The work of adhesion was compared with published wetting, mostly read at second hand (Harding 1970, Ogino 1973, Li 1992, Gladkikh 2015, and others). Nearly all is of liquid drops, whose works were divided by 0.78, the median ratio of the liquids' measured tensions to the calculated surface energies. On 46 pairs, changes were 0.73 J/m² off, against 0.84 for predicting none, but changes of substrate alone were no better than predicting none, and Fe, Co and Ni on silica came out about 1 J/m² too low. So the least change is supported only for a change of metal. A single contact angle, fitted to all pairs, does better, at 0.60. Pairs that reacted in the laboratory were left out, though some are allowed here, such as Ti on MgO. The angle was not scored, and the height and the barrier are unchecked. Three pairs that were found later, on Y₂O₃ and BaTiO₃, were missed by 0.4 to 0.6 J/m², and leave those figures nearly as they are. Only 16 of the listed crystals were compared, so the rest are unchecked, as are films of Sb, Bi and compounds.", "properties": {"work of adhesion": {"bar": "missed, with an error in a change of 0.73 J/m² where at most 0.45 was allowed, and 73% of signs right where 80% were needed", "least_change_taken_as_resolved": "0.8 J/m²"}}, "failed": {"a work of adhesion's change between two substrates": "an error in a change of 0.68 J/m², against a bar of 0.45 and 0.60 for predicting no change"}}, "warnings": ["There is no Hubbard U, and no spin unless the metal is a magnet, so electrons that pass to the oxide's cations are poorly described.", "There is no spin–orbit coupling, which weakens the bonds of metallic bismuth, and lowers the conduction edge of a compound of lead or bismuth.", "The film is perfectly ordered, and none of its elements is let gather at a face. Its contact angle is only formal."], "work_of_adhesion_J_per_m2": 0.8, "work_to_part_J_per_m2": 0.8, "work_to_part_before_sides_relax_J_per_m2": 0.91, "work_to_part_by_PET_MAD_J_per_m2": 0.44, "given_back_as_sides_relax_J_per_m2": {"film": 0.03, "ceramic": 0.08}, "contact_angle_degrees": 126, "metal_surface_energy_J_per_m2": 1.95, "ceramic_surface_energy_mean_of_both_faces_J_per_m2": 0.5, "first_layer_above_highest_ceramic_atom_angstrom": 2.13, "first_layer_to_nearest_ceramic_atom": {"Cu–Pb": {"least_angstrom": 2.8, "mean_angstrom": 3.46, "film_atoms": 9, "film_atoms_near_the_least": 2, "near_means_within_angstrom": 0.35}, "Cu–O": {"least_angstrom": 2.04, "mean_angstrom": 3.04, "film_atoms": 9, "film_atoms_near_the_least": 2, "near_means_within_angstrom": 0.35}, "Cu–W": {"least_angstrom": 3.37, "mean_angstrom": 4.18, "film_atoms": 9, "film_atoms_near_the_least": 2, "near_means_within_angstrom": 0.35}, "Pd–Pb": {"least_angstrom": 2.76, "mean_angstrom": 3.42, "film_atoms": 9, "film_atoms_near_the_least": 4, "near_means_within_angstrom": 0.35}, "Pd–O": {"least_angstrom": 2.22, "mean_angstrom": 3.09, "film_atoms": 9, "film_atoms_near_the_least": 1, "near_means_within_angstrom": 0.35}, "Pd–W": {"least_angstrom": 3.48, "mean_angstrom": 4.21, "film_atoms": 9, "film_atoms_near_the_least": 2, "near_means_within_angstrom": 0.35}}, "in_the_top_angstrom_of_a_cell_of_the_bare_face": "3 O and 1 Pb", "area_angstrom2": 107.3, "film_principal_strains": [0.0061, -0.0475], "angle_as_laid_between_film_shortest_in_plane_bond_and_face_shortest_repeat_degrees": 25.7, "k_mesh": [4, 2, 1], "electron_barrier_with_HSE06_edges_eV": 2.29, "ceramic_HSE06_gap_on_its_mesh_eV": 4.36, "barrier_range_over_the_middle_atoms_eV": 0.31, "barrier_definition": "The bulk's HSE06 conduction edge, lined up on the electrostatic potential at the slab's middle atoms, less the slab's r²SCAN+rVV10 Fermi level. The range is the span of those atoms' line-ups. That span is between single sites of a thin, relaxed slab, and isn't the mean's error. In 173 test designs the innermost atoms alone moved the mean by at most about 0.25 eV.", "bulk_HSE06_and_r2SCAN_edges_seconds_on_16_CPUs": 376, "crystals": ["PbWO₄ is indexed in I41/a, with a = 5.452 Å, c = 11.933 Å, as DFT relaxed it. It started from the Crystallography Open Database's entry 9009813, which PET-MAD relaxed first.", "CuPd is indexed in Pm-3m, with a = 2.966 Å, as DFT relaxed it. It started from the Crystallography Open Database's entry 9008813, which PET-MAD relaxed first."], "structure_relaxed_by_PET_MAD": {"cell_angstrom": [[-5.011, 5.035, 0.0], [-11.289, -10.07, 0.0], [0.0, 0.0, 28.32]], "elements": ["Pb", "Pb", "Pb", "O", "O", "O", "O", "O", "O", "O", "O", "O", "W", "W", "W", "O", "O", "O", "O", "O", "O", "W", "W", "W", "O", "O", "O", "O", "O", "O", "O", "O", "O", "Pb", "Pb", "Pb", "Pb", "Pb", "Pb", "O", "O", "O", "O", "O", "O", "O", "O", "O", "W", "W", "W", "O", "O", "O", "O", "O", "O", "W", "W", "W", "O", "O", "O", "O", "O", "O", "O", "O", "O", "Pb", "Pb", "Pb", "Pd", "Pd", "Pd", "Pd", "Pd", "Pd", "Pd", "Pd", "Pd", "Cu", "Cu", "Cu", "Cu", "Cu", "Cu", "Cu", "Cu", "Cu", "Pd", "Pd", "Pd", "Pd", "Pd", "Pd", "Pd", "Pd", "Pd", "Cu", "Cu", "Cu", "Cu", "Cu", "Cu", "Cu", "Cu", "Cu", "Pd", "Pd", "Pd", "Pd", "Pd", "Pd", "Pd", "Pd", "Pd", "Cu", "Cu", "Cu", "Cu", "Cu", "Cu", "Cu", "Cu", "Cu", "Pd", "Pd", "Pd", "Pd", "Pd", "Pd", "Pd", "Pd", "Pd", "Cu", "Cu", "Cu", "Cu", "Cu", "Cu", "Cu", "Cu", "Cu"], "positions_angstrom": [[-8.578, -5.43, 5.634], [-15.682, -5.43, 5.634], [-6.486, -0.395, 5.634], [-8.982, -1.136, 5.5], [-11.074, -6.171, 5.5], [-1.878, -1.136, 5.5], [-11.712, -1.904, 6.036], [-13.804, -6.939, 6.036], [-4.608, -1.904, 6.036], [-13.634, -4.142, 6.412], [-4.438, 0.892, 6.412], [-6.531, -4.142, 6.412], [-10.054, -1.877, 6.676], [-12.147, -6.912, 6.676], [-2.95, -1.877, 6.676], [-9.478, -3.591, 6.914], [-11.57, -8.626, 6.914], [-7.385, 1.444, 6.914], [-9.138, -6.584, 7.589], [-4.953, 3.486, 7.589], [-7.046, -1.549, 7.589], [-13.568, -3.242, 7.921], [-4.372, 1.792, 7.921], [-6.465, -3.242, 7.921], [-9.942, -0.999, 8.24], [-12.035, -6.034, 8.24], [-2.839, -0.999, 8.24], [-11.941, -3.136, 8.644], [-2.745, 1.899, 8.644], [-4.838, -3.136, 8.644], [-14.589, -4.162, 9.067], [-5.393, 0.873, 9.067], [-7.486, -4.162, 9.067], [-10.022, -4.692, 9.182], [-0.826, 0.343, 9.182], [-7.93, 0.343, 9.182], [-11.421, -1.147, 10.412], [-13.495, -6.144, 10.401], [-4.292, -1.112, 10.398], [-8.999, -6.796, 10.594], [-4.793, 3.289, 10.594], [-6.85, -1.731, 10.512], [-9.528, -2.763, 10.947], [-11.632, -7.819, 10.958], [-7.454, 2.252, 10.944], [-11.511, -4.928, 11.498], [-2.271, 0.101, 11.466], [-9.413, 0.092, 11.398], [-10.016, -7.685, 11.747], [-5.838, 2.394, 11.717], [-7.889, -2.625, 11.647], [-14.305, -4.283, 12.042], [-5.145, 0.757, 12.046], [-7.284, -4.288, 11.997], [-12.04, -2.351, 12.735], [-2.683, 2.736, 12.653], [-4.859, -2.342, 12.655], [-11.511, -4.033, 13.042], [-2.043, 1.085, 12.937], [-9.263, 1.02, 12.921], [-7.836, -1.728, 13.182], [-9.929, -6.722, 13.248], [-5.79, 3.326, 13.235], [-9.878, -3.91, 13.718], [-11.635, -8.872, 13.467], [-7.585, 1.11, 13.508], [-12.546, -4.803, 14.313], [-2.943, 0.415, 14.334], [-5.236, -4.749, 14.207], [-8.03, -5.489, 14.002], [-15.091, -5.629, 14.008], [-5.896, -0.542, 13.982], [-19.634, -1.846, 16.517], [-17.604, -6.382, 16.483], [-23.386, -5.224, 16.528], [-20.639, -5.871, 16.486], [-21.37, -9.757, 16.39], [-27.076, -8.557, 16.412], [-24.347, -9.239, 16.523], [-25.152, -13.079, 16.47], [-16.856, -2.511, 16.458], [-15.74, -4.681, 16.585], [-18.782, -4.184, 16.222], [-19.49, -8.059, 16.476], [-21.518, -3.53, 16.458], [-22.501, -7.555, 16.466], [-23.243, -11.448, 16.576], [-25.208, -6.909, 16.414], [-26.261, -10.901, 16.517], [-28.962, -10.232, 16.259], [-14.181, -4.952, 18.573], [-17.288, -4.45, 18.555], [-17.991, -8.328, 18.592], [-20.091, -3.869, 18.551], [-20.988, -7.819, 18.58], [-21.719, -11.691, 18.587], [-23.882, -7.244, 18.607], [-24.756, -11.177, 18.626], [-27.684, -10.582, 18.57], [-16.108, -6.627, 18.599], [-19.124, -6.145, 18.572], [-19.891, -10.005, 18.566], [-21.984, -5.553, 18.647], [-22.839, -9.506, 18.576], [-23.593, -13.344, 18.522], [-25.785, -8.93, 18.619], [-26.664, -12.852, 18.564], [-18.231, -2.189, 18.622], [-19.695, -1.918, 20.722], [-17.609, -6.393, 20.722], [-23.458, -5.275, 20.722], [-20.533, -5.834, 20.722], [-21.372, -9.75, 20.722], [-27.221, -8.631, 20.722], [-24.296, -9.191, 20.722], [-25.134, -13.107, 20.722], [-16.77, -2.477, 20.722], [-15.727, -4.715, 20.722], [-18.652, -4.156, 20.722], [-19.49, -8.072, 20.722], [-21.576, -3.596, 20.722], [-22.415, -7.512, 20.722], [-23.253, -11.428, 20.722], [-25.339, -6.953, 20.722], [-26.178, -10.869, 20.722], [-29.102, -10.31, 20.722], [-14.265, -4.995, 22.82], [-17.19, -4.436, 22.82], [-18.028, -8.352, 22.82], [-20.114, -3.876, 22.82], [-20.952, -7.792, 22.82], [-21.791, -11.708, 22.82], [-23.877, -7.233, 22.82], [-24.715, -11.149, 22.82], [-27.64, -10.589, 22.82], [-16.146, -6.673, 22.82], [-19.071, -6.114, 22.82], [-19.909, -10.03, 22.82], [-21.996, -5.554, 22.82], [-22.834, -9.47, 22.82], [-23.672, -13.386, 22.82], [-25.758, -8.911, 22.82], [-26.597, -12.827, 22.82], [-18.233, -2.198, 22.82]]}, "structure_relaxed_by_DFT": {"cell_angstrom": [[-5.011, 5.035, 0.0], [-11.289, -10.07, 0.0], [0.0, 0.0, 28.32]], "elements": ["Pb", "Pb", "Pb", "O", "O", "O", "O", "O", "O", "O", "O", "O", "W", "W", "W", "O", "O", "O", "O", "O", "O", "W", "W", "W", "O", "O", "O", "O", "O", "O", "O", "O", "O", "Pb", "Pb", "Pb", "Pb", "Pb", "Pb", "O", "O", "O", "O", "O", "O", "O", "O", "O", "W", "W", "W", "O", "O", "O", "O", "O", "O", "W", "W", "W", "O", "O", "O", "O", "O", "O", "O", "O", "O", "Pb", "Pb", "Pb", "Pd", "Pd", "Pd", "Pd", "Pd", "Pd", "Pd", "Pd", "Pd", "Cu", "Cu", "Cu", "Cu", "Cu", "Cu", "Cu", "Cu", "Cu", "Pd", "Pd", "Pd", "Pd", "Pd", "Pd", "Pd", "Pd", "Pd", "Cu", "Cu", "Cu", "Cu", "Cu", "Cu", "Cu", "Cu", "Cu", "Pd", "Pd", "Pd", "Pd", "Pd", "Pd", "Pd", "Pd", "Pd", "Cu", "Cu", "Cu", "Cu", "Cu", "Cu", "Cu", "Cu", "Cu", "Pd", "Pd", "Pd", "Pd", "Pd", "Pd", "Pd", "Pd", "Pd", "Cu", "Cu", "Cu", "Cu", "Cu", "Cu", "Cu", "Cu", "Cu"], "positions_angstrom": [[-8.578, -5.43, 5.634], [-15.682, -5.43, 5.634], [-6.486, -0.395, 5.634], [-8.982, -1.136, 5.5], [-11.074, -6.171, 5.5], [-1.878, -1.136, 5.5], [-11.712, -1.904, 6.036], [-13.804, -6.939, 6.036], [-4.608, -1.904, 6.036], [-13.634, -4.142, 6.412], [-4.438, 0.892, 6.412], [-6.531, -4.142, 6.412], [-10.054, -1.877, 6.676], [-12.147, -6.912, 6.676], [-2.95, -1.877, 6.676], [-9.478, -3.591, 6.914], [-11.57, -8.626, 6.914], [-7.385, 1.444, 6.914], [-9.138, -6.584, 7.589], [-4.953, 3.486, 7.589], [-7.046, -1.549, 7.589], [-13.568, -3.242, 7.921], [-4.372, 1.792, 7.921], [-6.465, -3.242, 7.921], [-9.942, -0.999, 8.24], [-12.035, -6.034, 8.24], [-2.839, -0.999, 8.24], [-11.941, -3.136, 8.644], [-2.745, 1.899, 8.644], [-4.838, -3.136, 8.644], [-14.589, -4.162, 9.067], [-5.393, 0.873, 9.067], [-7.486, -4.162, 9.067], [-10.022, -4.692, 9.182], [-0.826, 0.343, 9.182], [-7.93, 0.343, 9.182], [-11.427, -1.144, 10.408], [-13.493, -6.148, 10.396], [-4.292, -1.105, 10.414], [-8.999, -6.786, 10.557], [-4.792, 3.296, 10.565], [-6.854, -1.722, 10.484], [-9.529, -2.751, 10.914], [-11.621, -7.811, 10.924], [-7.451, 2.263, 10.913], [-11.514, -4.924, 11.446], [-2.274, 0.11, 11.414], [-9.422, 0.112, 11.332], [-10.007, -7.678, 11.721], [-5.838, 2.404, 11.695], [-7.894, -2.614, 11.624], [-14.277, -4.268, 12.012], [-5.132, 0.776, 12.032], [-7.283, -4.275, 11.97], [-12.06, -2.358, 12.717], [-2.656, 2.744, 12.626], [-4.889, -2.353, 12.642], [-11.516, -4.045, 13.005], [-2.016, 1.085, 12.896], [-9.274, 1.01, 12.878], [-7.868, -1.7, 13.144], [-9.93, -6.697, 13.205], [-5.801, 3.357, 13.195], [-9.873, -3.913, 13.65], [-11.593, -8.878, 13.396], [-7.59, 1.118, 13.45], [-12.542, -4.854, 14.249], [-2.909, 0.417, 14.277], [-5.259, -4.818, 14.113], [-8.003, -5.485, 13.978], [-15.06, -5.623, 13.985], [-5.91, -0.525, 13.996], [-19.635, -1.856, 16.428], [-17.591, -6.395, 16.403], [-23.391, -5.238, 16.471], [-20.635, -5.904, 16.411], [-21.35, -9.759, 16.326], [-27.077, -8.562, 16.366], [-24.351, -9.254, 16.447], [-25.148, -13.084, 16.395], [-16.851, -2.526, 16.389], [-15.738, -4.69, 16.534], [-18.784, -4.206, 16.225], [-19.46, -8.069, 16.428], [-21.51, -3.56, 16.416], [-22.514, -7.568, 16.425], [-23.237, -11.452, 16.517], [-25.209, -6.925, 16.384], [-26.274, -10.906, 16.464], [-28.948, -10.239, 16.26], [-14.187, -4.962, 18.509], [-17.274, -4.446, 18.5], [-17.992, -8.334, 18.526], [-20.091, -3.869, 18.495], [-20.98, -7.814, 18.504], [-21.727, -11.698, 18.521], [-23.878, -7.242, 18.543], [-24.75, -11.176, 18.552], [-27.672, -10.586, 18.518], [-16.115, -6.634, 18.513], [-19.108, -6.142, 18.49], [-19.903, -10.008, 18.498], [-21.976, -5.554, 18.57], [-22.829, -9.502, 18.495], [-23.608, -13.354, 18.456], [-25.776, -8.929, 18.546], [-26.65, -12.851, 18.489], [-18.228, -2.191, 18.536], [-19.694, -1.917, 20.641], [-17.608, -6.392, 20.641], [-23.457, -5.274, 20.641], [-20.532, -5.833, 20.641], [-21.37, -9.749, 20.641], [-27.22, -8.63, 20.641], [-24.295, -9.19, 20.641], [-25.133, -13.106, 20.641], [-16.769, -2.476, 20.641], [-15.726, -4.714, 20.641], [-18.651, -4.155, 20.641], [-19.489, -8.071, 20.641], [-21.575, -3.595, 20.641], [-22.414, -7.511, 20.641], [-23.252, -11.427, 20.641], [-25.338, -6.952, 20.641], [-26.176, -10.868, 20.641], [-29.101, -10.308, 20.641], [-14.264, -4.994, 22.738], [-17.188, -4.434, 22.738], [-18.027, -8.35, 22.738], [-20.113, -3.875, 22.738], [-20.951, -7.791, 22.738], [-21.789, -11.707, 22.738], [-23.876, -7.232, 22.738], [-24.714, -11.148, 22.738], [-27.639, -10.588, 22.738], [-16.145, -6.672, 22.738], [-19.07, -6.113, 22.738], [-19.908, -10.029, 22.738], [-21.994, -5.553, 22.738], [-22.833, -9.469, 22.738], [-23.671, -13.385, 22.738], [-25.757, -8.91, 22.738], [-26.595, -12.826, 22.738], [-18.232, -2.197, 22.738]]}, "notes_on_the_results": {"warnings": ["The ceramic's top, from which the height is taken, is at its highest O, and 0.21 Å above the bare face's. Of the atoms in its outer 1 Å, 3 of 9 O have risen by 0.13 to 0.21 Å and 1 of 9 O has sunk by 0.12 Å. The rest have kept their heights within 0.1 Å."]}, "run_times": ["search of a film's placings with PET-MAD (144 atoms): 292 s on 16 vCPUs (AMD EPYC).", "r²SCAN+rVV10 relaxation of a slab, 5 runs (72 to 144 atoms): 68 to 531 s each on 16 vCPUs (AMD EPYC).", "r²SCAN+rVV10 levels of a slab (144 atoms): 261 s on 16 vCPUs (AMD EPYC)."]}